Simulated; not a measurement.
{"formula": "NaCuUTe3", "space_group": "Cmcm", "property": "effective masses", "method": {"name": "r²SCAN+rVV10 without spin–orbit coupling or phonons, as the bare bands' conductivity masses, averaged over each edge's carriers at 300 K", "program": "The DFT code and BoltzTraP2 26.3.1", "known_error": "We have no test on magnets or on f bands, whose masses depend strongly on the functional."}, "notes": ["A carrier's mass is the harmonic mean over directions.", "The distance to the next band is the least at one k-point, among the states within 0.1 eV of the edge.", "The moments are held in their order, which a real crystal may have lost at 300 K. Another order, even of nearly the same energy, can halve or double a heavy mass.", "Values are capped at 50 mₑ. A heavier mass is only rough, and the interpolation's noise can make it far too light.", "In reality an actinide's 5f bands are much changed by spin–orbit coupling and by correlation, which are left out, so the figures for any edge that is made of them are only a rough guide.", "The remaining notes are on the crystal's structure and ground state.", "A partly filled 5f shell has several states in r²SCAN, and a calculation can end in one that is up to 0.1 eV per atom above the lowest, with another gap and another ranking of the magnetic orders.", "The ground state's moments on uranium are the spins alone, without the orbital moments that spin–orbit coupling brings. The real moments on uranium, and their order, may be quite different, or they may vanish.", "r²SCAN+rVV10 can choose the wrong magnetic order, or give one to a crystal that really has none."], "caution": "Some of these results are doubtful; see the notes after them.", "structure": {"cell": {"a": 4.252, "b": 14.461, "c": 11.342}, "sites": [["Na", "4c", 0, 0.2415, 0.25], ["Cu", "4c", 0, 0.5275, 0.25], ["U", "4a", 0, 0, 0], ["Te", "4c", 0, 0.9187, 0.25], ["Te", "8f", 0, 0.3589, 0.5724]], "relaxed_in": "r²SCAN+rVV10", "starting_structure": "a calculated one from the Open Quantum Materials Database"}, "values": {"electron_mass_mₑ": 2.3, "electron_masses_by_direction_mₑ": {"along c": 1.6, "along a": 1.7, "along b": 8.9}, "electron_density_of_states_mass_mₑ": 2.6, "effective_density_of_conduction_states_at_300_K_per_cm3": 1.1e+20, "distance_to_the_next_conduction_band_of_its_spin_eV": 0.13, "hole_mass_mₑ": 2.4, "hole_masses_by_direction_mₑ": {"along c": 0.82, "along a": 27, "along b": "over 50"}, "hole_density_of_states_mass_mₑ": 6.0, "effective_density_of_valence_states_at_300_K_per_cm3": 3.6e+20, "distance_to_the_next_valence_band_of_its_spin_eV": 0.04}, "ground_state": {"method": "r²SCAN+rVV10", "program": "dft", "energy_above_hull_meV_per_atom": 0, "magnetic_order": "antiferromagnetic"}, "notes_on_the_results": {"notes": ["Holes: 0.82 mₑ along c, 27.2 along a and 59 along b, with a harmonic mean of 2.36. Their density-of-states mass, with all bands and valleys, is 5.95 mₑ. At the edge's own wavevector, the next band of its spin lies 0.17 eV lower. Among the states within 0.1 eV of the edge, that vertical distance falls to about 0.04 eV.", "The gap of these bands, 0.48 eV, is well under HSE06's, 1.50, so their edges may be other states than the real ones, or have other shapes.", "The magnetic cell is twice as large as the crystal's primitive cell. That folds the bands, so the next band can be the same one, brought from another wavevector.", "The remaining notes are on the crystal's structure and ground state.", "The ground state's band edges weren't searched for again with spin–orbit coupling, so its gap with that may be too wide.", "In r²SCAN+rVV10, a gap as narrow as this crystal's is often half the real one, or less."]}, "run_times": {"this_property": ["r²SCAN+rVV10 single point with band energies, 6 runs (24 atoms, 96 k-points, spin-polarised): from 89 s (bands at 32 k-points) to 8.9 min (bands at 320 k-points) on 16 vCPUs, summing to 22 min.", "BoltzTraP2, band interpolation and Boltzmann transport (24 atoms, 24 bands, 476 irreducible k-points): 7 s on 4 vCPUs (AMD EPYC).", "Together these used 5.8 vCPU-hours."]}}